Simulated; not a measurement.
{"formula": "TlMgRuF6", "space_group": "Cm", "property": "refractive index and optical absorption", "method": {"name": "r²SCAN by independent particles, moved to HSE06's gap, without excitons, local fields, phonons or spin–orbit coupling", "program": "dft", "known_error": "We have no test on magnets, and in our tests on 54 other crystals with direct gaps over 1.2 eV, it missed the refractive index measured below the gap by 3% on average."}, "notes": ["Spin–orbit coupling, which is left out, may change the gap and this spectrum.", "The onsets share the error of HSE06's gap. In our one test on a magnet of a 4d or 5d metal HSE06's gap was about 2 eV wider than the measured one, and in 44 magnetic insulators of 3d metals it missed by 0.7 eV on average.", "The remaining notes are on the crystal's structure and ground state.", "The magnetic orders were compared without spin–orbit coupling, which is strong on Ru, and can change which is lowest.", "r²SCAN can choose the wrong magnetic order, or give one to a crystal that really has none."], "caution": "Some of these results are doubtful; see the notes after them.", "structure": {"cell": {"a": 12.689, "b": 7.314, "c": 7.341, "beta": 124.93}, "sites": [["Tl", "2a", 0, 0, 0], ["Tl", "2a", 0.1469, 0, 0.6513], ["Mg", "4b", 0.3222, 0.25, 0.4031], ["Ru", "2a", 0.5723, 0, 0.4066], ["Ru", "2a", 0.5719, 0, 0.9062], ["F", "2a", 0.2604, 0, 0.3618], ["F", "2a", 0.4926, 0, 0.0727], ["F", "2a", 0.6516, 0, 0.74], ["F", "2a", 0.884, 0, 0.4626], ["F", "4b", 0.1862, 0.2909, 0.087], ["F", "4b", 0.1989, 0.3047, 0.4838], ["F", "4b", 0.4496, 0.1981, 0.3347], ["F", "4b", 0.4547, 0.2066, 0.7239]], "relaxed_in": "r²SCAN", "starting_structure": "a calculated one from the Alexandria database"}, "values": {"refractive_index_at_long_wavelengths": 1.66, "electronic_permittivity": 2.75, "refractive_index_at_589_nm": 1.71, "refractive_index_at_589_nm_by_polarisation": {"perpendicular to the bc plane": 1.62, "along b": 1.65, "along c": 1.84}, "birefringence_at_long_wavelengths": 0.139, "birefringence_at_589_nm": 0.213, "abbe_number": null, "onset_of_direct_absorption_at_1_per_μm_eV": 2.68, "onset_above_band_gap_eV": 0.01, "onset_of_direct_absorption_at_10_per_μm_eV": 2.95, "direct_absorption_at_589_nm_per_μm": 0, "efficiency_of_an_ideal_solar_cell_0.5_μm_thick_by_direct_absorption_percent": 5.1}, "ground_state": {"method": "r²SCAN", "program": "dft", "energy_above_hull_meV_per_atom": 41, "magnetic_order": "antiferromagnetic", "kind_of_order_is_decided_in_this_method": false}, "notes_on_the_results": {"notes": ["Every transition is moved up by 1.89 eV, which makes the least direct gap 2.68 eV, as in HSE06. That is also its band gap, to within 0.02 eV.", "The transition across r²SCAN's least direct gap is forbidden or nearly so: its Kane energy 2|p|²/m is under 0.01 eV. No transition at that point up to 3.0 eV higher has a mean Kane energy of 1 eV.", "Some polarisation reaches 1 per μm at 2.68 eV, and each has done so by 2.80 eV. But they don't all reach it at once until 4.84 eV.", "Up to 10 eV, the mean ε₂, smoothed by 0.1 eV, has 6 peaks, of which the lowest in energy and the most prominent are 0.87 at 3.0 eV, 0.63 at 4.4 eV, 1.8 at 7.8 eV and 4.1 at 9.2 eV.", "The mean index rises by 0.0637 from 656 to 486 nm, for an Abbe number of 11.1, which doesn't count, since the crystal absorbs at or near those wavelengths.", "Sunlight (AM1.5G) offers 4.3 mA/cm² above the band gap of 2.67 eV, of which a film 500 nm thick on a mirror, with no reflection at its front, absorbs 2.3. With only the radiative loss of a perfect absorber with that gap, a film's efficiency would be 5.1%. That is as uncertain as the absorption near the edge.", "The shift exceeds the gap that it corrects, so the strength of the absorption near the edge is uncertain. Where that absorption is strong, the index is uncertain too, even at long wavelengths. In a magnet one shift for all transitions is crude, and those within an ion's own shell, which colour many such crystals, are missing. With Tl, spin–orbit coupling could lower the edge by anything from almost nothing to about 1.2 eV, and no value from this spectrum is corrected for that. If p, d or f levels of Tl form a band edge, spin–orbit coupling mixes them, which can brighten a weak or forbidden transition, though not one that parity forbids, and can shrink the spread between polarisations.", "The remaining notes are on the crystal's structure and ground state.", "The crystal's relaxation began in space group Imma with 18 atoms in the primitive cell, and didn't keep that symmetry.", "The magnetic order is undecided, since a start with parallel spins from this structure ends lower.", "Relaxed from the crystal's structure, a start with parallel spins ends as low or lower, so the magnetic order is in doubt.", "Without a U, the gap in r²SCAN of a compound with moments on an open d shell can be several times too narrow."]}, "run_times": {"this_property": ["HSE06 single point with band energies (36 atoms, 15 k-points, bands at 6 k-points, spin-polarised): 3.2 min on 32 vCPUs (Intel Xeon).", "r²SCAN single point with independent-particle optics (36 atoms, 72 k-points, 36-point k-mesh for the optics, 297 bands, k·p interpolation between the k-points, spin-polarised): 4.0 min on 16 vCPUs (Intel Xeon).", "r²SCAN single point with independent-particle optics (36 atoms, 72 k-points, 1 k-point for the optics, 67 empty bands, spin-polarised): 4.5 min on 16 vCPUs (Intel Xeon).", "Together these used 4.0 vCPU-hours."]}}